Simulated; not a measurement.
{"formula": "C28H28P6", "space_group": "P-1", "property": "orbital make-up of the electronic states", "method": {"name": "r²SCAN+rVV10, with Löwdin's projections of the states", "program": "our DFT code", "known_error": "In our tests on 61 crystals, our DFT code and VASP agreed within 0.05 eV on a centre and 1 point on a share nine times in ten, but another choice of orbitals often changes a share by 10 to 60% of itself, and typically moves a centre by 0.1 eV, or by 0.3 for an early metal's d and 0.7 for a metal's p."}, "notes": ["Our DFT code projects the states on free atoms' orbitals, made orthogonal by Löwdin's method, and our own script averages over energy, so counts and shares are approximate.", "A shell's centre is the mean energy of the middle 80% of its filled states, over all its element's atoms, and its marks are the means around their 10% and 90% points. Its count includes its share of the bonds, so a formally empty shell has one too.", "Energies are from the valence-band top, and states are counted down to −12 eV, or −17 for C 2p and P 3p. A shell may have gaps between its marks, so its centre is a mean and needn't be a level. Weight in a distant band can pull a mark far out, and the centre too.", "The shares of the highest filled and the lowest empty state are means over any states that are degenerate with them. Those within 0.3 eV can differ, since a flatter band nearby can outweigh that state.", "The rest of the states lies in shells that aren't named, such as most elements' outer s, or in no orbital, as between the atoms.", "The remaining notes are on the crystal's structure and ground state.", "In a crystal of molecules, the gap in r²SCAN+rVV10 was typically 35 to 45% narrower than by G₀W₀ in our tests."], "structure": {"cell": {"a": 7.84, "b": 9.343, "c": 9.648, "alpha": 97.13, "beta": 102.44, "gamma": 105.36}, "sites": [["C", "2i", 0.0101, 0.2458, 0.3705], ["C", "2i", 0.0393, 0.7209, 0.2499], ["C", "2i", 0.0526, 0.432, 0.8097], ["C", "2i", 0.0639, 0.1785, 0.7402], ["C", "2i", 0.0545, 0.8495, 0.926], ["C", "2i", 0.1239, 0.1989, 0.1612], ["C", "2i", 0.1553, 0.2459, 0.3095], ["C", "2i", 0.1697, 0.8012, 0.7166], ["C", "2i", 0.2001, 0.8496, 0.8654], ["C", "2i", 0.2428, 0.4825, 0.8559], ["C", "2i", 0.2539, 0.2297, 0.7869], ["C", "2i", 0.2926, 0.622, 0.5152], ["C", "2i", 0.3441, 0.3819, 0.8443], ["C", "2i", 0.3597, 0.6427, 0.3801], ["H", "2i", 0.0041, 0.9406, 0.3051], ["H", "2i", 0.0227, 0.487, 0.179], ["H", "2i", 0.0374, 0.2805, 0.4867], ["H", "2i", 0.0807, 0.8877, 0.0411], ["H", "2i", 0.1433, 0.5785, 0.4868], ["H", "2i", 0.2378, 0.198, 0.1145], ["H", "2i", 0.294, 0.2807, 0.3781], ["H", "2i", 0.3116, 0.6015, 0.9007], ["H", "2i", 0.3122, 0.5364, 0.3012], ["H", "2i", 0.3316, 0.1503, 0.7777], ["H", "2i", 0.3389, 0.8867, 0.9346], ["H", "2i", 0.3453, 0.5397, 0.5686], ["H", "2i", 0.4923, 0.4219, 0.8799], ["H", "2i", 0.5095, 0.6787, 0.4047], ["P", "2i", 0.2897, 0.7913, 0.2923], ["P", "2i", 0.35, 0.9591, 0.4926], ["P", "2i", 0.3719, 0.8035, 0.6494]], "relaxed_in": "r²SCAN+rVV10", "starting_structure": "a measured one from the Crystallography Open Database"}, "values": {"filled_shells": {"C 2p": {"electrons_per_atom": 3.1, "centre_eV": -5.14, "lower_mark_eV": -10.9, "upper_mark_eV": -1.3}, "H 1s": {"electrons_per_atom": 0.7, "centre_eV": -5.71, "lower_mark_eV": -9.8, "upper_mark_eV": -3.0}, "P 3p": {"electrons_per_atom": 3.2, "centre_eV": -2.85, "lower_mark_eV": -9.3, "upper_mark_eV": -0.1}}, "shares_within_0.3_eV_of_the_valence_band_top_percent": {"P 3p": 63, "C 2p": 24, "H 1s": 1, "the rest": 11}, "shares_within_0.3_eV_of_the_conduction_band_bottom_percent": {"C 2p": 65, "P 3p": 22, "H 1s": 1, "the rest": 13}, "shares_of_the_highest_filled_state_percent": {"P 3p": 64, "C 2p": 23, "H 1s": 1, "the rest": 12}, "shares_of_the_lowest_empty_state_percent": {"C 2p": 64, "P 3p": 24, "H 1s": 1, "the rest": 12}}, "ground_state": {"method": "r²SCAN+rVV10", "program": "our DFT code", "energy_above_hull_meV_per_atom": 142, "magnetic_order": "none"}, "run_times": {"this_property": ["Our DFT code, r²SCAN+rVV10 single point with density of states (62 atoms, 36 k-points, 336-point k-mesh for the density of states): 2.5 min on 16 vCPUs (AMD EPYC)."]}}